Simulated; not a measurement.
{"formula": "ZnSiAs2", "space_group": "I-42d", "property": "point defect", "of": {"defect": "Cr on Zn's site"}, "method": {"name": "HSE06 supercell at one k-point, with the atoms held where r²SCAN left them after a search in PBEsol, and corrected for its size", "program": "VASP 6.6.1, with our DFT code for the band gap and the permittivities, and pydefect 0.10.1 for the correction", "known_error": "Twelve levels of V to Ni in five semiconductors, none an oxide or halide, lay 0.2 eV too near the valence band on average and up to 0.75."}, "notes": ["Where Cr has a partly filled d or f shell, its levels are less sure, since its structures and spins are r²SCAN's, and a hybrid too can misplace such a shell.", "Only the nearest neighbours are listed, so longer bonds may be left out.", "The remaining notes are on the crystal's structure and ground state.", "The gap in r²SCAN is typically 20 to 30% too narrow, by our tests."], "structure": {"cell": {"a": 5.606, "c": 10.926}, "sites": [["Zn", "4a", 0, 0, 0], ["Si", "4b", 0, 0, 0.5], ["As", "8d", 0.2628, 0.25, 0.125]], "relaxed_in": "r²SCAN", "starting_structure": "a calculated one from the Materials Project"}, "values": {"host_band_gap_eV": 1.77, "stable_charges": [1, 0, -1], "transition_levels": [{"charges": "+1/0", "above_valence_band_eV": 0.12, "below_conduction_band_eV": 1.65}, {"charges": "0/-1", "above_valence_band_eV": 1.15, "below_conduction_band_eV": 0.62}]}, "ground_state": {"method": "r²SCAN", "program": "our DFT code", "energy_above_hull_meV_per_atom": 0, "magnetic_order": "none"}, "notes_on_the_results": {"notes": ["Charges from +4 to −2 were calculated, in a supercell of 48 atoms whose images lie 10.4 Å apart. There, at one mean-value k-point, away from Γ, VASP relaxed 33 defect structures with PBEsol, and then, with r²SCAN, the best at each charge that the defect held. A relaxation stops, often at its first step in the second functional, once it is predicted to gain under 4 meV more in the first or 8 meV in the second, and that gain is counted. One that runs out of steps may have up to 50 meV left. The size correction (after Kumagai and Oba) uses a static permittivity of 12.6.", "VASP then ran HSE06 on four of the defect's structures and on the perfect cell, with the atoms held. Those are the states that were stable in r²SCAN or might become so, and the hybrid hasn't tested any other charge. The valence-band top is the perfect cell's highest level, moved by r²SCAN's step from its k-point to the true top, and the gap of 1.8 eV is HSE06's by our DFT code.", "As the Fermi level rises through the gap, the defect's charge goes from +1 to 0, then −1. (+1/0) lies 0.12 eV above the valence-band top and 1.65 eV below the conduction-band bottom. (0/−1) lies 1.15 eV above the valence-band top and 0.62 eV below the conduction-band bottom.", "Counting from the valence-band top, the study from r²SCAN's energies, in the same gap, has (+1/0) at 0.35 eV; (0/−1) at 1.06 eV.", "At a charge of +1, with three unpaired electrons and 85% of the atoms' spin on one Cr, it has 4 As at 2.45 to 2.49 Å, where Zn had 4 As at 2.45 Å. At a charge of 0, with four unpaired electrons and 93% of the atoms' spin on one Cr, it has 4 As at 2.49 Å, where Zn had 4 As at 2.45 Å. At a charge of −1, with five unpaired electrons and 92% of the atoms' spin on one Cr, it has 4 As at 2.49 Å, where Zn had 4 As at 2.45 Å."]}, "run_times": {"this_property": ["Our DFT code, r²SCAN single point (8 atoms, 75 k-points): 4 s on 4 vCPUs (AMD EPYC).", "Our DFT code, HSE06 single point with band energies (8 atoms, 5×5×5 k-mesh, bands at 3 k-points): 44 s on 16 vCPUs (AMD EPYC).", "Our DFT code, r²SCAN single point with band energies (8 atoms, 5×5×5 k-mesh, bands at 4 k-points): 4 s on 4 vCPUs (AMD EPYC).", "Our DFT code, r²SCAN DFPT Γ-point phonons, permittivity and Born charges with their ground state (8 atoms, 147 k-points, 9×9×9 k-mesh for the density and further k-points of its own for the field's response): 49 s on 16 vCPUs (AMD EPYC).", "pydefect, finite-size charge corrections, 35 runs: 1 to 3 s each on 4 vCPUs, summing to 73 s.", "Its runs, timed or not, include those on the perfect crystal, and the semilocal search for the defect's structures."]}}